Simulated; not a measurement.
{"formula": "GdTiO3", "space_group": "Pnma", "property": "barrier to an ion's migration", "of": {"ion": "Gd", "charge": 3, "mechanism": "vacancy", "path": "the easiest"}, "method": {"name": "HSE06 in a supercell, on paths from nudged elastic bands in the learned potential PET-OMat", "program": "The DFT code, with UPET 0.3.1 and ASE 3.30 for the paths", "known_error": "In our tests on 21 barriers of charged defects in insulators, nearly all of them vacancies, HSE06 missed the measured one by 0.16 eV on average and was too low in 17, where r²SCAN missed by 0.13 eV; none of those had a charge of over 2, for which supercells err more; the highest of those barriers is about 2.7 eV; none of those tests was on a magnet."}, "notes": ["Those differ slightly, which adds to the error of any difference between the runs, and can by itself fail a check.", "The barrier is the least energy, above the lowest form of one isolated vacancy, at which the hops that were found join into an endless path. The energy to make the vacancy, its binding to other defects, and zero-point motion are left out.", "The potential's own figures and the size corrections come from structures that the learned potential PET-OMat relaxed and DFT didn't. The potential was trained on PBE, and has no notion of charge.", "Each energy has its own size correction, for the strain between the defect and its periodic copies, which the potential finds in a cell of 320 atoms. By a sum over point charges, the charge's interaction with its copies makes the barrier too high by about 2.0 eV divided by the static permittivity, which wasn't calculated.", "HSE06 samples the supercell's whole zone with one special k-point.", "For such a defect a potential can be much farther from DFT than for a simple ion in a salt. PET-OMat takes no spins as input, and learned mostly from parallel ones.", "The search follows a limited number of forms and hops, and can miss a lower path.", "Fixed settings of the search for hops, unless a run says otherwise: BFGS relaxes the defect's forms to 0.015 eV/Å or for 150 steps, whichever comes first. Each hop is first relaxed halfway along, in up to 5 of the roomiest ways past the atoms in between. Only hops that may bear on a barrier, and a few more, get a band, by one of those ways. Another way gets one only if its middle lies below that band's top, so a lower way can be missed. A band starts with 5 to 9 images between its ends, and has springs of 1 eV/Å² and the improved tangent. FIRE moves it to 0.3 eV/Å or for 25 steps, and then, with its top image climbing and looser limits for the others, to 0.04 eV/Å or for 80 steps. A band that passes a resting place is split there. A top image that hasn't settled is then moved on its own, by BFGS. A hop is given up if its ends relax to other places, if over 0.12 eV/Å is left on its top image, or if an atom jumps over 2.2 Å between images. In a larger cell BFGS relaxes each form and saddle to 0.01 eV/Å or for 110 steps, with a saddle kept from moving along its band. Any band still running 120 minutes into the search is stopped, and so is any relaxation at 180 minutes.", "Fixed settings of DFT's correction of a hop: it takes up to 10 quasi-Newton steps, which start from the potential's force constants and move no atom over 0.2 Å. They end once the next is predicted to change the energy by under 0.02 eV, or 0.06 after the last that is allowed, and that change is added. A saddle whose first forces reach 0.15 eV/Å (rms) is also tested by a step off it, if any step is left. HSE06 takes its own such steps after the semilocal functional's, from that one's geometry and force constants wherever it has settled the cell.", "The remaining notes are on the crystal's structure and ground state.", "In our tests on oxides, the gap in r²SCAN with a U missed measured ones by 0.5 eV on average, and was about as often too wide as too narrow.", "r²SCAN+U can choose the wrong magnetic order, or give one to a crystal that really has none."], "caution": "The crystal's structure or ground state is in some doubt; see the notes after the results.", "structure": {"cell": {"a": 5.747, "b": 7.658, "c": 5.39}, "sites": [["Gd", "4c", 0.0733, 0.25, 0.4778], ["Ti", "4a", 0, 0, 0], ["O", "4c", 0.4643, 0.25, 0.6157], ["O", "8d", 0.1921, 0.5551, 0.6933]], "relaxed_in": "r²SCAN+U (U = 1.4 eV on Ti)", "starting_structure": "a calculated one from the Materials Project"}, "values": {"barrier_eV": 2.95, "path_crosses_the_crystal": "along b", "hops_calculated_in_DFT": [{"between": "two Gd sites", "length_Å": 3.93, "saddle_above_the_lowest_form_eV": 2.95}, {"between": "two Gd sites", "length_Å": 4.11, "direction": "along ⟨101⟩", "saddle_above_the_lowest_form_eV": 3.2}], "neighbours_of_the_moving_ion": {"at_the_limiting_saddle": "4 O at 2.13 to 2.37 Å, 2 more O at 2.76 Å and 4 Ti at 2.86 to 2.99 Å", "nearest_other_atom_there": "O at 3.48 Å", "nearest_O_there_had_they_not_moved": "1.57 to 2.46 Å", "nearest_O_when_it_is_on_its_lattice_site": "6 at 2.28 to 2.53 Å"}, "size_correction_in_the_barrier_eV": 0.01, "by_the_learned_potential_alone": {"barrier_eV": 2.52, "energies_along_the_limiting_hop_without_size_correction_eV": [0.0, 0.36, 0.98, 1.82, 2.51, 1.85, 1.0, 0.38, 0.0], "limiting_hop_bows_by_Å": 0.1}}, "ground_state": {"method": "r²SCAN+U", "program": "dft", "energy_above_hull_meV_per_atom": 0, "magnetic_order": "ferrimagnetic"}, "notes_on_the_results": {"notes": ["The supercell has 80 atoms and repeats every 10.8 Å, with the crystal's lattice held. The vacancy is made by removing Gd³⁺, against a uniform background charge, so no polaron goes with it. A real vacancy may take a lower charge than that. The lattice is r²SCAN+U's, and HSE06's own could give another barrier. The potential has no notion of charge, so its own energies may be those of another charge.", "For comparison, r²SCAN+U by the DFT code puts the limiting saddle 3.08 eV above the same form of the vacancy, with the same correction for the cell's size, where HSE06 has 2.95.", "The supercell's net moment is 89.0 μB with the vacancy at rest, and 89.0 at the saddle, where the moving Gd has 6.7. Each was started from one pattern of spins, and other states of the spins or orbitals, which weren't searched, could shift the barrier. Hops that differ only in the spins of their two sites count as one, so another of them may be lower.", "On the vacancy as r²SCAN+U had relaxed it, HSE06 found forces of 0.11 eV/Å (rms), and took 1 step, which moved atoms by up to 0.04 Å. On the saddle as r²SCAN+U had relaxed it, HSE06 found forces of 0.10 eV/Å (rms), and took 1 step, which moved atoms by up to 0.07 Å.", "Of 5 candidate hops, the potential has a finished band for 3. With no correction for the cell's size, it has the limiting hop's top at 2.51 eV. The lowest hop that this calculation left to the potential is one of 3.78 Å along ⟨101⟩, with its top at 3.32 eV.", "HSE06's barrier was sought only for the easiest path. In the semilocal functional, the easiest path takes 3.08 eV, and joining hops into one network in all three directions takes 3.31 eV, by a calculation that rests partly on structures which only the potential relaxed.", "In the supercell the potential has 2.51 eV for the saddle that limits its own easiest path, and on the same structures, with no atom moved, a second potential, MACE-MPA-0, has 2.54 eV.", "The remaining notes are on the crystal's structure and ground state.", "The lowest calculated mixture of competing phases rests on the fitted energy of Ti, with which that metal's compounds are usually off by 0.1 eV for each of its atoms, and seldom by over 0.3. Alloys and other metal-rich compounds of Ti are left out in r²SCAN+U, and one of them might lower the mixture."]}, "run_times": {"this_property": ["HSE06 single point, 8 runs (spin-polarised): from 81 s (20 atoms, 18 k-points) to 54 min (79 atoms, 1 k-point, charged cell) on 16 vCPUs (AMD EPYC), summing to 3.4 h.", "r²SCAN+U single point, 11 runs (spin-polarised): from 14 s (20 atoms, 18 k-points) to 4.7 min (79 atoms, 1 k-point, charged cell) on 4 vCPUs (AMD EPYC), summing to 19 min.", "The learned potential PET-OMat, relaxations and nudged elastic bands for a vacancy's hops, then single points of the smaller cell in MACE-MPA-0 (79 atoms, at least 3 paths, minima and saddles relaxed again with 319 atoms): 4.7 min on 16 vCPUs (AMD EPYC).", "The learned potential PET-OMat, finite-difference Hessian to precondition DFT's steps, 3 runs (79 atoms): 51 to 66 s each on 4 vCPUs (AMD EPYC), summing to 3.0 min.", "r²SCAN+U single point, 4 runs (79 atoms, 1 k-point, spin-polarised, charged cell): 9.2 to 14 min each on 4 vCPUs (AMD EPYC), summing to 45 min.", "Together these used 60 vCPU-hours."]}}